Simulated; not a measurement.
{"formula": "Ba3Al5", "space_group": "P6_3/mmc", "property": "surface energy and work function", "of": {"face": "(0 0 0 1)", "termination": "half a plane of Ba, with Al at 1.72 Å beneath it as cut"}, "method": {"name": "r²SCAN on a slab", "program": "dft", "known_error": "In our r²SCAN tests, work functions were 0.2 eV too low on average and up to 0.7 (37 faces of 16 crystals), and five elements' mean surface energies within 21% of measurement; compounds' are untested."}, "notes": ["The surface stress is rough: in our test on one face of a metal, it went from 0.8 to 1.9 N/m with the mesh and the thickness.", "The cut leaves half of one plane on each side, and a face that ends in a whole plane can have very different values.", "The cut breaks 25.3 Ba–Al (3.60 to 4.06 Å) and 9.5 Ba–Ba (3.96 Å) bonds per nm², for the two new faces together.", "The slab is bare and stoichiometric. A learned potential (PET-OMat) chose its cut and starting positions, from which r²SCAN relaxed it. A reconstruction may have been missed, and no other thickness was tried."], "structure": {"cell": {"a": 6.041, "c": 14.856}, "sites": [["Ba", "2a", 0, 0, 0], ["Ba", "4f", "1/3", "2/3", 0.126], ["Al", "4f", "1/3", "2/3", 0.616], ["Al", "6h", 0.8439, 0.6878, 0.25]], "relaxed_in": "r²SCAN", "starting_structure": "a calculated one from the Materials Project", "slab": {"atoms": 32, "thickness_A": 14.9, "surface_cell": {"a": 6.04, "b": 10.46, "gamma": 90.0}}}, "values": {"surface_energy_J_per_m2": 0.45, "work_function_eV": 2.34, "tensile_surface_stress_averaged_over_directions_N_per_m": 0.3, "outer_atoms_move_out_from_slab_middle_A": {"Ba": -0.69}}, "ground_state": {"method": "r²SCAN", "program": "dft", "energy_above_hull_meV_per_atom": 4, "magnetic_order": "none"}, "notes_on_the_results": {"notes": ["Another cut of this face gives 0.5 J/m², as the mean of its two sides."]}, "run_times": {"this_property": ["The learned potential PET-OMat, first guess at the structure, which DFT may not use (16 atoms): 11 s on 4 vCPUs (AMD EPYC).", "The learned potential PET-OMat, screening and relaxations of candidate slabs, 3 runs (at most 112 atoms): from 80 s (1 face) to 4.4 min (14 faces) on 16 vCPUs, summing to 8.3 min.", "r²SCAN relaxation in a fixed cell (16 atoms, 36 k-points, cell with vacuum, 4 steps): 19 s on 4 vCPUs (AMD EPYC 9R45).", "r²SCAN relaxation in a fixed cell (32 atoms, 24 k-points, cell with vacuum, 5 steps): 21 s on 16 vCPUs (AMD EPYC).", "r²SCAN single point, 2 runs (16 atoms): 33 s (405 k-points) and 38 s (81 k-points, cell with vacuum) on 4 vCPUs (Intel Xeon).", "r²SCAN single point, 2 runs (32 atoms): 32 s (54 k-points, cell with vacuum) and 39 s (270 k-points) on 16 vCPUs (AMD EPYC).", "r²SCAN relaxation in a fixed cell, 5 runs (cell with vacuum): from 29 s (32 atoms, 18 k-points, 5 steps) to 2.5 min (96 atoms, 12 k-points, 5 steps) on 16 vCPUs (AMD EPYC), summing to 7.0 min.", "r²SCAN single point, 8 runs: from 21 s (16 atoms, 468 k-points) to 1.8 min (96 atoms, 18 k-points, cell with vacuum) on 16 vCPUs (AMD EPYC), summing to 7.5 min.", "Together these used 6.6 vCPU-hours.", "These runs were for 7 cuts of its faces together."]}}